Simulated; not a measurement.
{"formula": "CaAgInF6", "space_group": "P4_2nm", "property": "band gap under pressure", "method": {"name": "r²SCAN, from cells of slightly less and more volume with the shape and atoms relaxed, at 0 K", "program": "dft", "known_error": "In our tests of r²SCAN on nine mostly stiff crystals without moments, the gap's dE/d ln V was on average 1.0 eV from the measured one and its dE/dP 7 meV per GPa, though a soft crystal's error per GPa can be many times that."}, "notes": ["The remaining notes are on the crystal's structure and ground state.", "r²SCAN puts Cu's and Ag's filled d levels too high, so such a compound's gap is typically 1 to 2 eV too narrow, and can close."], "caution": "Some of these results are doubtful; see the notes after them.", "structure": {"cell": {"a": 5.205, "c": 10.516}, "sites": [["Ag", "2a", 0, 0, 0], ["Ca", "2a", 0, 0, 0.3303], ["In", "2a", 0, 0, 0.6659], ["F", "4c", 0.1777, 0.1777, 0.51], ["F", "4c", 0.1974, 0.1974, 0.8078], ["F", "4c", 0.2182, 0.2182, 0.179]], "relaxed_in": "r²SCAN", "starting_structure": "a calculated one from the Alexandria database"}, "values": {"gap_slope_with_pressure_meV_per_GPa": -42.4, "gap_slope_with_log_volume_eV": 2.89, "least_direct_gap_slope_with_log_volume_eV": 2.64, "hydrostatic_bulk_modulus_GPa": 68.2}, "ground_state": {"method": "r²SCAN", "program": "dft", "energy_above_hull_meV_per_atom": 37, "band_gap_eV": 2.5, "magnetic_order": "none"}, "notes_on_the_results": {"notes": ["With 2% less and more volume (steps of 0.02 in ln V), and the shape and atoms relaxed, the pressure changes by +1.43 and −1.30 GPa, which is a bulk modulus of 68.2 GPa. Each 1% of volume changes a by 0.43% and c by 0.14%.", "The r²SCAN gap changes by −57 meV when squeezed and by +58 meV when stretched, so dE/d ln V is 2.89 eV and dE/dP is −42.4 meV per GPa.", "The least direct gap changes by −52 meV when squeezed and by +53 meV when stretched, so its dE/d ln V is 2.64 eV and its dE/dP is −38.8 meV per GPa.", "Its elastic constants give a hydrostatic bulk modulus of 53.8 GPa instead, so the modulus and any slopes are rough."]}, "run_times": {"this_property": ["r²SCAN relaxation in a fixed cell, 5 runs (18 atoms, 128 k-points): from 14 s (2 steps) to 20 s (4 steps) on 16 vCPUs (AMD EPYC), summing to 83 s.", "r²SCAN single point with band energies, 3 runs (18 atoms, bands at 15 k-points): from 25 s (36 k-points) to 29 s (75 k-points) on 4 vCPUs (AMD EPYC), summing to 79 s.", "Together these used 27 vCPU-minutes."]}}